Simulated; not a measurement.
{"formula": "GdPuMn2As2O2", "space_group": "P4mm", "property": "electric field gradients and quadrupole couplings", "method": {"name": "r²SCAN", "program": "dft", "known_error": "In our tests on 74 crystals, none a known magnet or with a U, 83 quadrupole couplings lay typically 10% from the measured ones, but small ones can be far off, and in four salts with nearly degenerate d orbitals Fe's Mössbauer splittings were mostly 1.6 to 3 times too large."}, "notes": ["The gradients are for atoms at rest. Vzz is the tensor's principal value of largest size. A coupling is the size of eQVzz/h, for the isotope's tabulated quadrupole moment Q (Stone, IAEA, INDC(NDS)-0833, 2021). A site's number counts its element's sites in the structure's order.", "Spin–orbit coupling is left out, which can move the gradients at and beside Gd and Pu. In our tests it moved some heavy elements' by next to nothing, and Bi's in Bi₂Se₃ by over half.", "The gradient at Gd is less sure than the known error says: in our tests on three metals, Gd's was 0.4 to 1.6 times the measured one.", "The remaining notes are on the crystal's structure and ground state.", "A partly filled 5f shell has several states in r²SCAN, and a calculation can end in one that is up to 0.1 eV per atom above the lowest, with another gap and another ranking of the magnetic orders. In our tests, r²SCAN's volumes for metals with moments on plutonium ran from 6% too small to 10% too large.", "The ground state's moments on plutonium are the spins alone, without the orbital moments that spin–orbit coupling brings. The real moments on plutonium, and their order, may be quite different, and in many such metals they vanish.", "DFT can miss strong correlation in the 5f bands of plutonium, so the real states at the Fermi level may be quite different.", "The ground state's two gaps alone don't show whether spin–orbit coupling has inverted the bands.", "r²SCAN can give a metal moments that are too large, or that the real one lacks, and can choose the wrong order."], "caution": "Some of these results are doubtful; see the notes after them.", "structure": {"cell": {"a": 4.002, "c": 8.85}, "sites": [["Gd", "1a", 0, 0, 0], ["Pu", "1b", 0.5, 0.5, 0.2609], ["Mn", "2c", 0.5, 0, 0.6258], ["As", "1a", 0, 0, 0.451], ["As", "1b", 0.5, 0.5, 0.7992], ["O", "2c", 0.5, 0, 0.1228]], "relaxed_in": "r²SCAN", "starting_structure": "a calculated one from the Open Quantum Materials Database"}, "values": {"sites": {"Gd": {"Vzz_1e21_V_per_m2": 16.3, "asymmetry": 0.03, "isotope": "155Gd", "quadrupole_coupling_size_MHz": 499, "highest_NQR_line_MHz": 250}, "Pu": {"Vzz_1e21_V_per_m2": null}, "Mn": {"Vzz_1e21_V_per_m2": 2.07, "asymmetry": 0.4, "isotope": "55Mn", "quadrupole_coupling_size_MHz": 16.5, "highest_NQR_line_MHz": 4.81}, "As1": {"Vzz_1e21_V_per_m2": -2.8, "asymmetry": 0.04, "Vzz_axis": "along c", "isotope": "75As", "quadrupole_coupling_size_MHz": 21.1, "highest_NQR_line_MHz": 10.5}, "As2": {"Vzz_1e21_V_per_m2": -3.32, "asymmetry": 0.07, "Vzz_axis": "along c", "isotope": "75As", "quadrupole_coupling_size_MHz": 24.9, "highest_NQR_line_MHz": 12.5}, "O": {"Vzz_1e21_V_per_m2": -0.75, "asymmetry": 0.28, "isotope": "17O", "quadrupole_coupling_size_MHz": 0.464, "highest_NQR_line_MHz": 0.137}}}, "ground_state": {"method": "r²SCAN", "program": "dft", "energy_above_hull_meV_per_atom": 0, "magnetic_order": "ferrimagnetic", "kind_of_order_is_decided_in_this_method": false}, "notes_on_the_results": {"notes": ["In 10²¹ V/m², Vzz comes out as +52.0 (asymmetry 0.01) at Pu. That isn't given as a value, since the f shell may be partly filled, and this calculation can't be relied on for which of its orbitals are filled.", "By Löwdin's projections, As1's p orbital along the axis of Vzz holds 1.41 electrons, and the two across it 1.37 each on average; As2's p orbital along the axis of Vzz holds 1.43 electrons, and the two across it 1.41 each on average. These counts move charge from anions to cations, so they compare only between sites with like neighbours, and to about 0.03 electron. In our tests an imbalance of under 0.2 electron followed the gradient poorly.", "At Gd, Mn and O, a coarser mesh of k-points may change the gradient by up to a quarter, or by 0.04 × 10²¹ V/m² where it is small.", "The gradients are those of the magnetic state, whose order, uneven filling of the orbitals or slight distortion can give a site a gradient or an asymmetry that the structure's symmetry forbids. Where it makes a site's atoms differ, the largest is given. Vzz runs from +1.93 to +2.07 at Mn and from −0.75 to −0.66 at O. An NQR line leaves out the hyperfine field of that order, which would split it.", "The remaining notes are on the crystal's structure and ground state.", "The ground state's bands, in r²SCAN, touch or overlap only slightly, and that functional can close a real gap.", "Its orders lie further apart than couplings of spins could put them, mostly by their fillings of the 5f orbitals, so the order is in doubt."]}, "run_times": {"this_property": ["r²SCAN single point with electric field gradients, 2 runs (8 atoms, spin-polarised): 2.3 min (1,210 k-points) and 7.0 min (2,700 k-points) on 16 vCPUs (Intel Xeon).", "r²SCAN single point (8 atoms, 648 k-points, spin-polarised): 62 s on 16 vCPUs (AMD EPYC).", "Together these used 2.8 vCPU-hours."]}}